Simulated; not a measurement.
{"formula": "Mg2CdTe3", "space_group": "Cc", "property": "point defect", "of": {"defect": "interstitial Te"}, "method": {"name": "r²SCAN+rVV10 supercell at one k-point, searched from several starting structures in PBEsol, corrected for its size, and set against HSE06's band edges", "program": "VASP 6.6.1, with our DFT code for the band edges and the permittivity, and pydefect 0.10.1 for the correction", "known_error": "This sort of defect wasn't checked systematically, but donors' levels deeper than 0.1 eV were 0.4 eV from measured ones on average, and anion vacancies' 0.6 eV; formation energies were 0.5 eV off for Schottky and Frenkel pairs, nearly all in halides, and a like calculation of neutral oxygen vacancies was 0.8 eV off."}, "notes": ["Charges from +4 to −2 were calculated, in a supercell of 48 atoms whose images lie 12.1 Å apart. There, at one mean-value k-point, away from Γ, VASP relaxed 23 defect structures with PBEsol, and then, with r²SCAN+rVV10, the best at each charge that the defect held. A relaxation stops, often at its first step in the second functional, once it is predicted to gain under 4 meV more in the first or 8 meV in the second, and that gain is counted. One that runs out of steps may have up to 50 meV left. The size correction (after Kumagai and Oba) uses a static permittivity of 8.1 to 8.2 by axis.", "The remaining notes are on the crystal's structure and ground state.", "The gap in r²SCAN+rVV10 is typically 20 to 30% too narrow, by our tests.", "With spin–orbit coupling a gap in r²SCAN+rVV10 is usually too narrow, so it needn't be nearer the real one than the gap without."], "caution": "Some of these results are doubtful; see the notes after them.", "structure": {"cell": {"a": 7.914, "b": 13.713, "c": 7.921, "beta": 109.45}, "sites": [["Mg", "4a", 0, 0.0831, 0], ["Mg", "4a", 0.0017, 0.2495, 0.5001], ["Cd", "4a", 0.0016, 0.4161, 1.0007], ["Te", "4a", 0.3733, 0.0853, 0.122], ["Te", "4a", 0.3748, 0.2524, 0.6272], ["Te", "4a", 0.3806, 0.4166, 0.1272]], "relaxed_in": "r²SCAN+rVV10", "starting_structure": "a calculated one from the Alexandria database"}, "values": {"stable_charges": null, "transition_levels": null, "formation_energy_with_fermi_level_at_valence_band_top_eV": null, "formation_energy_with_fermi_level_in_mid_gap_eV": null}, "ground_state": {"method": "r²SCAN+rVV10", "program": "our DFT code", "energy_above_hull_meV_per_atom": 2, "magnetic_order": "none"}, "notes_on_the_results": {"notes": ["The band edges are HSE06's, by our DFT code, 2.7 eV apart. Aligned by the mean electrostatic potential, HSE06's valence-band top lies 0.26 eV below r²SCAN+rVV10's, and its conduction-band bottom 0.06 eV above r²SCAN+rVV10's, whose gap is 2.39 eV with the supercell's settings. These values leave out spin–orbit coupling, which narrows the ground state's gap by 0.26 eV. Unless it is said below, a deep level stays put while those edges move, so its depth changes by that edge's shift.", "The defect's levels aren't settled, since at a charge of −2 the whole cell rearranged. Started from the same rearrangement, the perfect supercell gains nothing that matters in PBEsol, so the rearrangement is the defect's own, and reaches too far for this cell.", "The study goes on without counting those runs of the defect, so none of the numbers below is settled. As the Fermi level rises through the gap, the defect's charge goes from +2 to 0, then −2. (+2/0) lies 0.49 eV above the valence-band top and 2.22 eV below the conduction-band bottom. It takes more than one electron at once, but there the charge +1 lies 0.05 eV higher, so near that a negative U isn't shown. (0/−2) lies 2.65 eV above the valence-band top and 0.06 eV below the conduction-band bottom. It takes more than one electron at once, but there the charge −1 lies 0.05 eV higher, so near that a negative U isn't shown.", "At a charge of −2, it has 2 Cd at 2.73 Å and 2 Mg at 2.76 to 2.91 Å, and 2 Te atoms have moved 0.7 to 0.9 Å away from it. At a charge of 0, it has 3 Mg at 2.71 to 2.89 Å and 1 Te at 2.77 Å, and one Te atom has moved 1.5 Å away from it. At a charge of +2, it has 3 Te at 2.86 to 3.23 Å and 1 Mg at 3.21 Å, and one Mg atom has moved 2.7 Å away from it.", "Formation energy, not settled: 1.77 eV with the Fermi level in mid-gap (0.79 eV at the valence-band top and 1.64 eV at the conduction-band bottom), under the conditions of growth that favour the defect most, with a chemical potential, counted from the element at 0 K, of −0.09 eV for Te, in equilibrium with solid CdTe from the Materials Project and solid MgTe₂ from the Materials Project. Under the conditions that favour it least, it costs 0.95 eV more. These energies put the crystal 2 meV per atom above its competing phases of other formulas, which is within the functional's error, so it is taken as level with them, which narrows the chemical potentials' range or fixes them.", "At a charge of +2 the defect can capture an electron from the conduction-band bottom, which frees 2.17 eV. Its luminescence isn't settled, since its levels aren't, so these numbers are only for information. The atoms then rearrange, by 42.2 amu^½ Å in mass-weighted distance, and give 1.08 eV to phonons, so the emission peaks at 1.09 eV. Of that relaxation, 0.06 eV is the correction for the cell's size, mostly for the ions' polarisation beyond it. The motion and its forces are only those within the cell. An atom moves by 1.5 Å or more, so that distance is too long if a like site lies nearer. By the forces that set off that motion, the phonons' mean energy is 13 meV, and so the Huang–Rhys factor is 85. That makes the band 0.28 eV wide at half its height in the cold, and 0.56 eV at 300 K. The two states' parabolas cross 0.28 eV up, which is the classical barrier to capture without light. Any error in HSE06's gap passes into these energies. This capture is at the level (+2/+1), 0.54 eV above the valence-band top and 2.17 eV below the conduction-band bottom. That isn't among the levels above, since the state at a charge of +1 misses being stable by 0.05 eV where it comes nearest. In that state, with one unpaired electron and 72% of the atoms' spin on three Te, it has 1 Te at 2.73 Å and 3 Mg at 2.78 to 2.97 Å, and one Te atom has moved 1.4 Å away from it.", "At a charge of −2 at least one starting structure didn't settle, or rearranged the whole cell, and is left out. That near the conduction-band bottom, and at so high a charge, (0/−2) may not lie in the gap at all, given the error of the correction for the cell's size. Not every starting structure settled in the search for a distortion that traps a hole at a charge of −2, so a lower state at a charge of −1 may have been missed.", "These further numbers aren't settled. Another state at a charge of −2 isn't counted, since the whole cell rearranged. If it is counted, then by r²SCAN+rVV10's own states, at +4, +3, +2, +1, 0, −1 and −2, (0/−2) lies 0.16 eV below the conduction-band bottom. At a charge of −1 the search for a trapped hole found one that is bound by 2.56 eV, but without the hole that structure relaxes in PBEsol to 0.17 eV below the counted one at −2.", "Each charge's spin was chosen in PBEsol, at a k-point that splits degenerate levels, so a higher one may be the true one. Only its likeliest places were calculated, so a lower one may have been missed. At a charge of +2 it has pushed one Mg so far that it may have taken that atom's site, and left that atom as the interstitial. The two may then cost less apart. Only the nearest neighbours are listed, so longer bonds may be left out."]}, "run_times": {"this_property": ["Our DFT code, r²SCAN single point, 2 runs (12 atoms): 36 s (3×3×3 k-mesh) and 56 s (96 k-points) on 4 vCPUs (Intel Xeon Platinum 8488C).", "Our DFT code, r²SCAN single point with band energies, 3 runs (12 atoms): from 12 s (3×3×3 k-mesh, bands at 5 k-points) to 37 s (3×3×3 k-mesh, bands at 80 k-points) on 4 vCPUs (AMD EPYC), summing to 81 s.", "Our DFT code, HSE06 single point with band energies (12 atoms, 3×3×3 k-mesh, bands at 1 k-point): 86 s on 16 vCPUs (AMD EPYC).", "Our DFT code, r²SCAN DFPT Γ-point phonons, permittivity and Born charges with their ground state (12 atoms, 36 k-points, further k-points of its own for the field's response): 77 s on 16 vCPUs (AMD EPYC).", "pydefect, finite-size charge corrections, 36 runs: 2 to 3 s each on 4 vCPUs (AMD EPYC), summing to 98 s.", "Its runs, timed or not, include those on the perfect crystal, and any on an element, but not those behind its hull of competing phases."]}}